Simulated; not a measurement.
{"formula": "Sc2S2BrCl", "space_group": "Pmm2", "property": "spin–orbit splittings at the band edges", "method": {"name": "r²SCAN with spin–orbit coupling", "program": "dft", "known_error": "In our tests on 11 semiconductors with no atom heavier than tellurium, r²SCAN's split-off energies were typically 5% under the measured ones (in Carrier and Wei, arXiv:cond-mat/0403409), while its gaps are usually too narrow, and its spin splittings have had only one test against measurement (Sakano et al., arXiv:1205.3005)."}, "notes": ["The bands, and so the gap, were made self-consistent with spin–orbit coupling, with no atom moved.", "Coordinates of k are in the reciprocal axes of the conventional cell.", "The remaining notes are on the crystal's structure and ground state.", "The gap in r²SCAN+rVV10 is typically 20 to 30% too narrow, by our tests."], "values": {"r²SCAN_gap_without_the_coupling_eV": 2.36, "r²SCAN_gap_with_the_coupling_eV": 2.33, "valence_top_at": "Γ", "conduction_bottom_at": "near k = (0.5, 0.08, 0)", "valence_spin_splitting_meV": 0, "valence_spin_splitting_coefficient_α_eV_Å": "under 0.05", "conduction_spin_splitting_meV": 3}, "structure": {"cell": {"a": 3.715, "b": 5.094, "c": 7.649}, "sites": [["Sc", "1a", 0, 0, 0], ["Sc", "1d", 0.5, 0.5, 0.2693], ["S", "1b", 0, 0.5, 0.0371], ["S", "1c", 0.5, 0, 0.2338], ["Br", "1b", 0, 0.5, 0.5151], ["Cl", "1c", 0.5, 0, 0.78]], "relaxed_in": "r²SCAN+rVV10", "starting_structure": "a calculated one, made by putting other elements into a structure from the Materials Project or the Crystallography Open Database and relaxing it with the learned potential PET-OMat"}, "ground_state": {"method": "r²SCAN+rVV10", "program": "dft", "energy_above_hull_meV_per_atom": 1, "magnetic_order": "none"}, "notes_on_the_results": {"notes": ["Without the coupling, neither edge is a threefold level that lies clear of the other bands, so no split-off energy is given.", "Spins at the valence edge: the band's two branches lie within 1 meV of each other. Near Γ they have no splitting that is linear in k, or one with a coefficient under 0.05 eV Å. The fit gives about 0.030, which is too small to be resolved here.", "Spins at the conduction edge: the band's two branches lie 2.5 meV apart. The edge lies 0.103 Å⁻¹ from the zone-boundary point k = (0.5, 0, 0), where time reversal makes them meet, and 9.5 meV lower than the band there. That is more than the splitting, so the edge has been moved by something else, and no linear coefficient describes it."]}, "run_times": {"this_property": ["r²SCAN single point, 2 runs (6 atoms): 5 s (72 k-points) and 6 s (280 k-points) on 4 vCPUs (AMD EPYC).", "r²SCAN single point with band energies, 3 runs (6 atoms, 72 k-points): from 4 s (bands at 18 k-points) to 9 s (bands at 91 k-points) on 4 vCPUs (AMD EPYC), summing to 17 s.", "r²SCAN+SOC single point with band energies (6 atoms, 72 k-points, with a search for the band edges over many further k-points): 14 s on 16 vCPUs (AMD EPYC).", "Together these used 5.6 vCPU-minutes."]}}